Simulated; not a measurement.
{"formula": "Rb3EuF6", "space_group": "R-3m", "property": "magnetic ground state among collinear orders", "method": {"name": "r²SCAN", "program": "dft", "known_error": "On compounds whose moments are Eu's in our tests, it told rightly whether a magnet has a net moment or is an antiferromagnet in 40 of 65, gave a net moment to 25 of the 51 antiferromagnets, and gave moments to all 6 that have no magnetic order. Its competing phases and elements may have used any of our builds. Put on one zero, their energies agreed within 0.13 meV per atom in nine of ten, but about one magnetic run in fifty ended in another state."}, "notes": ["The moments are spins alone, and a site's is that within a sphere whose radius is about 0.4 of its atom's shortest bond.", "r²SCAN puts Eu's filled 4f levels too high, which narrows the gap of a compound of divalent Eu or closes it, and its volume can be 5% too small. It also binds trivalent Eu too weakly, by about 0.6 eV for each Eu atom beyond its usual error, in our test against measurement.", "Beside the open 4f shell of trivalent Ce, Eu or Yb, the gap in r²SCAN usually opens at the 4f levels, and was 4 to 8 times too narrow in our tests on five oxides."], "caution": "Some of these results are doubtful; see the notes after them.", "structure": {"cell": {"a": 6.567, "c": 18.866}, "sites": [["Rb", "3a", 0, 0, 0], ["Rb", "6c", 0, 0, 0.2136], ["Eu", "3b", 0, 0, 0.5], ["F", "18h", 0.1655, 0.8345, 0.5626]], "relaxed_in": "r²SCAN", "starting_structure": "a calculated one from the Materials Project"}, "values": {"magnetic_order": "ferromagnetic", "kind_of_order_is_decided_in_this_method": false, "net_moment_μB_per_formula_unit": 6.0, "magnetisation_T": 0.3, "site_moments_μB": {"Eu": 5.87}}, "ground_state": {"method": "r²SCAN", "program": "dft", "energy_above_hull_meV_per_atom": 62}, "notes_on_the_results": {"notes": ["The lowest orders that were compared lie within 1 meV per magnetic atom of each other, so in this method the crystal would order only below about 10 K, if at all, unless other pairs of spins couple more strongly.", "The crystal's relaxation moved far from the starting structure.", "The crystal's relaxation began in space group Fm-3m with 10 atoms in the primitive cell, and didn't keep that symmetry.", "Another structure of this formula, one from Alexandria in space group C2/m, lies 29 meV per atom below the crystal.", "Its Eu has a moment of about 6 μB, which marks it as trivalent, or nearly so. The real trivalent ion has no moment in its ground state, since its orbital moment, which is left out here, cancels its spin. r²SCAN also puts its one empty majority-spin 4f level at or just above the Fermi level, which closes any real gap or makes it far too narrow.", "The magnetic order is undecided, since the lowest states are too close to rank with confidence. One of them has opposed spins and no net moment, and the values are for another.", "This is the lowest state found from 11 collinear starts. With the two compared states relaxed and with the full k-points, the best other state, in which the share of Eu–Eu pairs that are opposed is 2/3 at 6.57 Å and 2/3 at 7.34 Å, lies within 0.1 meV per Eu of it.", "The starting structure's symmetry leaves electrons in a partly filled degenerate level, so strains that split it were tried too, and led to this state.", "Parallel spins gain 706 meV per Eu on leaving the crystal's symmetry, under which the electrons share a degenerate level's orbitals equally. That comes from filling some of those orbitals rather than others, together with the distortion, and mostly from the filling if the atoms hardly move.", "Spin–orbit coupling, which the search of orders leaves out, splits an f shell's levels by itself, so the real crystal may gain nothing by distorting."]}}